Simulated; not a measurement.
{"formula": "Au4In2Sn", "space_group": "R-3m", "property": "Mössbauer parameters", "of": {"nucleus": "197Au"}, "method": {"name": "r²SCAN", "program": "dft", "known_error": "Those of linear gold(I) were 11 to 38% too small, and those of square-planar gold(III) up to 1.9 mm/s off, most of all where the measured one is near zero."}, "notes": ["Spin–orbit coupling is left out, which can move the gradients at and beside Au, In and Sn. In our tests it moved some heavy elements' by next to nothing, and Bi's in Bi₂Se₃ by over half.", "The line was fitted to shifts from −1.47 to +2.45 mm/s, so one outside that range may be further off."], "caution": "The crystal's structure or ground state is in some doubt; see the notes after the results.", "values": {"sites": {"Au1": {"isomer_shift_mm_per_s": null, "quadrupole_splitting_mm_per_s": -0.6, "Vzz_1e21_V_per_m2": -5.63, "asymmetry": 0, "Vzz_axis": "along c"}, "Au2": {"isomer_shift_mm_per_s": null, "quadrupole_splitting_mm_per_s": -1.19, "Vzz_1e21_V_per_m2": -11.2, "asymmetry": 0, "Vzz_axis": "along c"}}}, "structure": {"cell": {"a": 3.738, "c": 38.387}, "sites": [["Au", "6c", 0, 0, 0.1431], ["Au", "6c", 0, 0, 0.3815], ["In", "6c", 0, 0, 0.2364], ["Sn", "3a", 0, 0, 0]], "relaxed_in": "r²SCAN", "starting_structure": "a calculated one from the Alexandria database"}, "ground_state": {"method": "r²SCAN", "program": "dft", "energy_above_hull_meV_per_atom": 75, "magnetic_order": "none"}, "notes_on_the_results": {"notes": ["The parameters are for atoms at rest. Velocities are for the γ ray of 77.3 keV. The splitting has the sign of eQVzz, for the ground level's tabulated quadrupole moment Q of +547 mb (Stone, IAEA, INDC(NDS)-0833, 2021). A site's number counts its element's sites in the structure's order.", "At Au1 the isomer shift comes out as +3.56 mm/s.", "At Au2 the isomer shift comes out as +5.06 mm/s.", "By Löwdin's projections in the DFT code, Au1's d orbitals hold 9.71 electrons, and dxy + dx²−y² − (dxz + dyz)/2 − dz² is +0.04, with z along the axis of Vzz; Au2's d orbitals hold 9.64 electrons, and dxy + dx²−y² − (dxz + dyz)/2 − dz² is +0.04, with z along the axis of Vzz. These counts move charge from anions to cations, so they compare only between sites with like neighbours, and to about 0.03 electron. A positive imbalance makes Vzz more positive, but uneven p orbitals, which aren't counted, often outweigh it.", "The isomer shift is against a source in Pt, from the density at the nucleus by a straight line that is fitted to the measured shifts of 12 sites. It misses those by nearly a fifth of their range, so the shift isn't given as a value.", "The remaining notes are on the crystal's structure and ground state.", "The crystal's relaxation moved far from the starting structure."]}, "run_times": {"this_property": ["r²SCAN single point with electric field gradients (7 atoms, 3,125 k-points): 2.4 min on 4 vCPUs (Intel Xeon).", "r²SCAN single point with electric field gradients on a coarser k-mesh as a check (7 atoms, 1,568 k-points): 24 s on 4 vCPUs (Intel Xeon).", "r²SCAN single point (7 atoms, 675 k-points): 26 s on 4 vCPUs (Intel Xeon).", "Together these used 13 vCPU-minutes."]}}